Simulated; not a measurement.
{"formula": "Y3Mg3CuSn2", "space_group": "P-62m", "property": "electron–phonon coupling and superconductivity", "method": {"name": "An attempt at harmonic phonons and their coupling to the electrons by linear response in r²SCAN, without spin–orbit coupling, and then at the isotropic Eliashberg equations, with an assumed μ* of 0.13, the conventional value (arXiv:cond-mat/9604124), which we take at the phonons' root mean square energy", "program": "dft"}, "notes": ["The DFT code relaxed the crystal again in r²SCAN, where its volume is the same. Linear response gave its harmonic phonons and their coupling to the electrons, on a mesh that stands for a supercell 13 Å wide. The electrons' smearing of 0.4 eV, with which the phonons were calculated, can hide a weak charge-density wave. For the sums over the Fermi surface, the phonons and their coupling were interpolated onto a much denser mesh."], "caution": "Some of these results are doubtful; see the notes after them.", "values": {"electron_phonon_coupling_lambda": null, "superconducting_temperature_K": null}, "structure": {"cell": {"a": 7.466, "c": 4.437}, "sites": [["Y", "3f", 0.4041, 0, 0], ["Mg", "3g", 0.7671, 0, 0.5], ["Cu", "1a", 0, 0, 0], ["Sn", "2d", "1/3", "2/3", 0.5]], "relaxed_in": "r²SCAN", "starting_structure": "a guess, made by putting other elements into another crystal's structure, and relaxing or resizing it with learned potentials"}, "ground_state": {"method": "r²SCAN", "program": "dft", "energy_above_hull_meV_per_atom": 0, "magnetic_order": "none"}, "notes_on_the_results": {"notes": ["No value is given. It is a semimetal or a poor metal, with a plasma energy of 1.4 eV in r²SCAN, whose few carriers depend too much on the functional and the mesh.", "The run's numbers follow all the same. They may be far off.", "Coupling: λ = 0.17, with 0.28 states per eV per atom at r²SCAN's Fermi level. The density of states is averaged over much less than 0.1 eV, and a mean over that range differs from it. The phonons that couple have a logarithmic mean of 13.5 meV and a root mean square of 17.6 meV, so λ⟨ω²⟩ = 54 meV². That product goes inversely as the mass of the atoms that move, so it weighs light atoms most, and compares the strength of scattering only between crystals of like masses. The highest phonon is 35.7 meV.", "Phonons under 15.5 meV give half of λ. By wavevector, the 21% of the zone that couples most strongly gives half. The three lowest of the 27 branches give 29%. By the atoms that move, Y gives 0.07, Mg gives 0.04, Cu gives 0.02 and Sn gives 0.04.", "Transition: the isotropic Eliashberg equations give none down to 0.1 K with an assumed repulsion of μ* = 0.13, or even 0.10.", "The coupling makes the electrons 1 + λ = 1.17 times as heavy, and with that their heat capacity over the temperature is γ = 6.91 mJ/(mol K²) per formula unit. The bands alone give a plasma energy of E = 1.4 eV and a Fermi speed of v = 0.26 × 10⁶ m/s, in the mean over directions. With no isotropic transition, no gap, penetration depth or coherence length is given.", "With an eighth of the points on the mesh for the Fermi surface, λ comes out 3% lower. The density of states on the mesh for the Fermi surface is 7% below the converged one, so λ is probably about as much too low. The figure that is given for the states at the Fermi level is the converged one, and not the mesh's. The phonons' own mesh wasn't refined. At q = (0, 0, 0.5) and q = (0.5, 0, 0.5) in the reciprocal axes of the cell that is given, where a distortion would double the primitive cell, the phonons are merely interpolated, so an instability there could be missed."], "on_the_method": {"known_error": "In our tests on 39 superconductors it gave 0.3 to 5.5 times the measured transition temperature, and typically 1.3 times, on 20 its λ was typically 1.5 times the value inferred from experiment, and a few metals that hardly superconduct, or don't, got transitions of up to 12 K. Those runs had passed the checks that this one failed."}}, "run_times": {"this_property": ["r²SCAN single point, 2 runs (9 atoms): 6 s (45 k-points) and 31 s (539 k-points) on 4 vCPUs.", "r²SCAN relaxation (9 atoms, 225 k-points, 2 steps): 20 s on 4 vCPUs (Intel Xeon).", "r²SCAN DFPT electron–phonon coupling with its ground state, Boltzmann resistivity and Eliashberg equations (9 atoms, 96 k-points, 12-point q-mesh, 2,592-point fine k- and q-mesh): 18 min on 60 vCPUs (Intel Xeon).", "Together these used 18 vCPU-hours."]}}